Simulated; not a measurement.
{"formula": "Ti3SbS8", "space_group": "R-3m", "property": "Mössbauer parameters", "of": {"nucleus": "121Sb"}, "method": {"name": "r²SCAN+rVV10", "program": "dft", "known_error": "In our tests its isomer shifts missed 16 measured ones by 0.5 mm/s on average, and its quadrupole couplings missed 83 measured ones of various elements, three of them Sb's, by 10% in the median."}, "notes": ["The parameters are for atoms at rest. Velocities are for the γ ray of 37.13 keV. The coupling is eQVzz, for the ground level's tabulated quadrupole moment Q of −543 mb (Stone, IAEA, INDC(NDS)-0833, 2021).", "The isomer shift is against InSb, from the density at the nucleus by a straight line that is fitted to the measured shifts of 16 sites. In our tests that line put InSb itself at +0.47 mm/s, and not at zero. How well it ranks similar crystals hasn't been tested.", "Spin–orbit coupling is left out, which can move the gradients at and beside Sb. In our tests it moved some heavy elements' by next to nothing, and Bi's in Bi₂Se₃ by over half."], "values": {"sites": {"Sb": {"isomer_shift_mm_per_s": -1.44, "quadrupole_coupling_mm_per_s": 1.64, "Vzz_1e21_V_per_m2": -3.74, "asymmetry": 0.01, "Vzz_axis": "along c"}}}, "structure": {"cell": {"a": 7.038, "c": 17.66}, "sites": [["Ti", "9d", 0.5, 0, 0.5], ["Sb", "3b", 0, 0, 0.5], ["S", "6c", 0, 0, 0.2446], ["S", "18h", 0.1599, 0.8401, 0.087]], "relaxed_in": "r²SCAN+rVV10", "starting_structure": "a calculated one from the Alexandria database"}, "ground_state": {"method": "r²SCAN+rVV10", "program": "dft", "energy_above_hull_meV_per_atom": 51, "magnetic_order": "none"}, "notes_on_the_results": {"notes": ["By Löwdin's projections, Sb's valence shell holds 1.57 s and 2.38 p electrons, of which the p orbital along the axis of Vzz holds 0.80 electrons, and the two across it 0.79 each on average. These counts move charge from anions to cations, so they compare only between sites with like neighbours, and to about 0.03 electron. In our tests an imbalance of under 0.2 electron followed the gradient poorly. In a few test crystals an s electron was worth about −19 mm/s of shift, and a p electron +1.", "The remaining notes are on the crystal's structure and ground state.", "The crystal's relaxation began in space group C2/m with 12 atoms in the primitive cell, and ended within 0.03 Å of the higher symmetry of space group R-3m."]}, "run_times": {"this_property": ["r²SCAN+rVV10 single point with electric field gradients, 2 runs (12 atoms): 13 s (7×7×7 k-mesh) and 21 s (9×9×9 k-mesh) on 16 vCPUs (AMD EPYC).", "r²SCAN+rVV10 single point (12 atoms, 7×7×7 k-mesh): 18 s on 16 vCPUs (AMD EPYC).", "Together these used 14 vCPU-minutes."]}}